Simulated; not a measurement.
{"title": "Electromigration barriers: the Al vacancy on Al3Sc(110)", "crystal": {"formula": "Al3Sc", "structure": "L12", "space group": "Pm-3m (221)", "r²SCAN conventional cell's edges in Å, and its angles": [4.087, 4.087, 4.087, 90.0, 90.0, 90.0]}, "face": "An ideal cut, bare and relaxed, with no search for a reconstruction or segregation. It has Al outermost. Of this plane's 2 ideal cuts it's the lowest in r²SCAN, at the exact composition. Those cuts are all between whole layers. A face with only part of its top layer wasn't among them, and can be lower.", "method": "Plane-wave PAW DFT, in a periodic slab of 84 atoms, 8.7 Å thick, with its lowest layers held, about 15 Å of vacuum and a dipole correction, at the perfect crystal's lattice at 0 K, with no spin–orbit coupling or zero-point energy. The learned potential PET-MAD proposed the starting structures, and gives none of the values. Structures and vibrations are r²SCAN's, without spin, with 0.25 eV of Gaussian smearing and k-points about 0.26 Å⁻¹ apart. Energies are single points on an interpolated mesh that is twice as fine, extrapolated from 0.15 eV of smearing to none, each with a search for lower electronic and magnetic states at 0.27 Å⁻¹. PBEsol and RPBE take those structures, scaled to their own volumes of the crystal. The smooth cutoff's middle is 360 eV in r²SCAN and 360 eV in the others.", "lab_check": "This method missed its lab check. The main method differed from 11 measured barriers of a metal's own adatom, on faces of Al, Cu, Ir, Rh and W, by 22% on average (9 too high), and gave no value for 1 more. Our limit for passing is 20%. Vacancies, formation energies and compounds' faces are unchecked.", "our_tests": "In r²SCAN, on pure metals, larger slabs moved 47 defects' easiest barriers on average by 5% of their mean size (0.29 eV at most, and 8 by over 10%), their formation energies by 10% (0.22 eV, and 22), and 39 activation energies by 4% (0.28 eV, and 7). Denser k-points moved barriers and activation energies by under 1% on average, and δD's prefactor by up to twofold. Compounds' faces weren't tested so. A search can miss a lower form or route. ", "about": "As this defect travels it carries 1 Al atom the other way. A migration barrier is the highest saddle of the lowest route found on which the defect advances without end, over the lowest form that has the same atoms, which needn't lie on that route. How much it carries depends on its number too, so the activation energy adds its formation energy, with atoms taken from or given to the bulk. That is an effective energy at 300 °C, with the chemical potentials that the bulk's single defects set at the exact composition. δD is its number per area in equilibrium, with its vibrations' entropy, times its diffusion coefficient and an atom's volume, on a terrace with no steps or thermal expansion. Neither δD nor the activation energy is given where it forms for under 0.15 eV in this slab, since a face with so cheap a defect wouldn't stay as it was cut. Rates are from classical harmonic transition-state theory, with the forms in equilibrium with each other, and are poor for barriers under about 0.15 eV. All methods use r²SCAN's vibrations of all the free atoms, in which any mode under 1.0 THz counts as that, but for a saddle's unstable one. Diffusion is that of a walk on the listed hops. A hop with no prefactor of its own takes that of r²SCAN's limiting one, and a form with no vibrations of its own takes the entropy of r²SCAN's lowest. The walk's count of parallel paths can be threefold off. The temperatures stand for a working chip, an accelerated test and the hottest step in making its wiring, at zero pressure. The current's force isn't calculated here. Lengths are in Å, volumes in Å³, charges in e and moments in μB. Bader charges are rough, and are left out where the program found their basins unstable.", "search": {"about": "The potential tried hops of near atoms of either element into an empty site, and of two in a chain where one alone fell back. The defect had to stay within about 5 Å across, with at most three further misplaced atoms or empty sites, and no deeper than 1.6 Å. It sought no saddle over 7 eV. r²SCAN screened the likely hops by single points, and refined the lowest routes by climbing-image elastic bands.", "on the potential": {"forms": 9, "elastic bands": 22}, "in r²SCAN": {"single points": 10, "relaxations": 1, "elastic bands": 3}}, "supercell": [[12.2599, 0.0, 0.0], [0.0, 11.5588, 0.0], [0.0, 0.0, 24.0]], "top layers of the clean face, in r²SCAN": {"Al": {"mean Bader charge": -0.25}, "Sc": {"mean Bader charge": 1.28}}, "forms, with energies over each method's lowest": [{"form": 1, "energy, eV": {"r²SCAN": 0.0, "PBEsol": 0.0, "RPBE": 0.0}, "in r²SCAN": {"parts": [{"part": "Al vacancy", "site's depth under the top": 0.0, "neighbours": {"Al": "2 at 2.70, 1 at 2.74, 1 at 2.92, 1 at 3.07", "Sc": "2 at 2.84"}, "neighbours in the perfect cell": {"Al": "2 at 2.73, 2 at 2.80, 1 at 2.98", "Sc": "2 at 2.90"}, "neighbours' mean Bader charges": {"Al": -0.27, "Sc": 1.31}}], "structure": {"elements, in order": "Al30Sc6Al35Sc12", "positions": [[2.0433, 1.4448, 6.5], [2.0433, 4.3345, 6.5], [0.0, 2.8897, 7.9448], [2.0433, 4.3345, 9.3897], [2.0433, 1.4448, 9.3897], [2.0433, 7.2242, 6.5], [2.0433, 10.1139, 6.5], [0.0, 8.6691, 7.9448], [2.0433, 10.1139, 9.3897], [2.0433, 7.2242, 9.3897], [6.13, 1.4448, 6.5], [6.13, 4.3345, 6.5], [4.0866, 2.8897, 7.9448], [6.13, 4.3345, 9.3897], [6.13, 1.4448, 9.3897], [6.13, 7.2242, 6.5], [6.13, 10.1139, 6.5], [4.0866, 8.6691, 7.9448], [6.13, 10.1139, 9.3897], [6.13, 7.2242, 9.3897], [10.2166, 1.4448, 6.5], [10.2166, 4.3345, 6.5], [8.1733, 2.8897, 7.9448], [10.2166, 4.3345, 9.3897], [10.2166, 1.4448, 9.3897], [10.2166, 7.2242, 6.5], [10.2166, 10.1139, 6.5], [8.1733, 8.6691, 7.9448], [10.2166, 10.1139, 9.3897], [10.2166, 7.2242, 9.3897], [0.0, 0.0, 7.9448], [0.0, 5.7794, 7.9448], [4.0866, 0.0, 7.9448], [4.0866, 5.7794, 7.9448], [8.1733, 0.0, 7.9448], [8.1733, 5.7794, 7.9448], [-0.0016, -0.0003, 10.8353], [2.0434, 1.4262, 12.2747], [2.0433, 4.2826, 12.4015], [0.0448, 2.8762, 14.0076], [2.0435, 1.3675, 15.0432], [0.009, 5.7728, 10.8719], [2.0433, 7.2443, 12.366], [2.0434, 10.0962, 12.3075], [0.0107, 8.684, 13.9723], [2.0434, 10.0888, 15.1041], [2.0434, 7.3547, 15.2143], [4.0882, -0.0003, 10.8352], [6.1243, 1.4947, 12.3532], [6.1173, 4.3236, 12.3428], [4.042, 2.8762, 14.0072], [6.0788, 4.2675, 15.1283], [6.1424, 1.4746, 15.1223], [4.0776, 5.7728, 10.8719], [6.1183, 7.2387, 12.3468], [6.1274, 10.0855, 12.3294], [4.0759, 8.684, 13.9722], [6.1244, 10.0755, 15.1255], [6.0988, 7.2654, 15.1423], [8.1733, 0.0019, 10.8432], [10.2222, 1.4946, 12.3531], [10.2292, 4.3237, 12.3428], [8.1733, 2.8915, 14.0031], [10.2679, 4.2676, 15.1282], [10.204, 1.4743, 15.122], [8.1733, 5.7769, 10.861], [10.2282, 7.2388, 12.3468], [10.2191, 10.0855, 12.3294], [8.1733, 8.6605, 14.0161], [10.222, 10.0756, 15.1255], [10.2477, 7.2654, 15.1423], [0.0071, 2.8905, 10.8948], [-0.009, -0.0028, 13.677], [0.002, 8.6644, 10.8832], [0.0526, 5.7852, 13.7766], [4.0795, 2.8905, 10.8947], [4.0957, -0.0028, 13.6769], [4.0847, 8.6643, 10.8831], [4.034, 5.7852, 13.7766], [8.1733, 2.8873, 10.8925], [8.1732, -0.0076, 13.6908], [8.1733, 8.6689, 10.8975], [8.1733, 5.7718, 13.7251]]}}}], "hops, with energies likewise": [{"hop": 1, "from form": 1, "to form": 1, "moves": ["Al goes 3.04 Å, from Al's site to Al's site"], "saddle, eV": {"r²SCAN": 0.52, "PBEsol": 0.65, "RPBE": 0.49}}, {"hop": 2, "from form": 1, "to form": 1, "moves": ["Al goes 2.64 Å, from Al's site to Al's site", "Al goes 2.64 Å, from Al's site to Al's site"], "saddle, eV": {"r²SCAN": 0.81, "PBEsol": 0.87, "RPBE": 0.73}, "r²SCAN Vineyard prefactor from form 1, THz": 14.0}, {"hop": 3, "from form": 1, "to form": 1, "moves": ["Al goes 3.15 Å, from Al's site to Al's site"], "saddle, eV": {"r²SCAN": 1.27, "PBEsol": 1.06, "RPBE": 1.08}, "r²SCAN Vineyard prefactor from form 1, THz": 10.0}], "directions": {"along [001]": {"the hops in one period of r²SCAN's route, each in some orientation and sense": [2], "limiting hop": {"r²SCAN": 2, "PBEsol": 2, "RPBE": 2}, "migration barrier, eV": {"r²SCAN": 0.81, "PBEsol": 0.87, "RPBE": 0.73, "spread": "0.14 eV, or 18% of their mean size"}, "activation energy, with its formation, eV": {"r²SCAN": 1.22, "PBEsol": 1.29, "RPBE": 1.04, "spread": "0.25 eV, or 21% of their mean size"}, "rates": {"r²SCAN unstable mode, i THz": 1.8, "r²SCAN Vineyard prefactor from form 1, in the fixed cell, THz": 14.0, "log10 of the passages over one such saddle each way, per second, over the number of defects in the lowest form": {"100 °C": {"r²SCAN": 2.2, "PBEsol": 1.5, "RPBE": 3.4, "spread": 1.9}, "300 °C": {"r²SCAN": 6.0, "PBEsol": 5.5, "RPBE": 6.8, "spread": 1.3}, "400 °C": {"r²SCAN": 7.1, "PBEsol": 6.7, "RPBE": 7.7, "spread": 1.0}}}, "log10 of the defect's own diffusion coefficient at 300 °C, in cm²/s": {"r²SCAN": -8.7, "PBEsol": -9.2, "RPBE": -8.0}, "log10 of δD, in cm³/s": {"100 °C": {"r²SCAN": -26.0, "PBEsol": -26.9, "RPBE": -23.5, "spread": 3.4}, "300 °C": {"r²SCAN": -20.2, "PBEsol": -20.8, "RPBE": -18.6, "spread": 2.2}, "400 °C": {"r²SCAN": -18.6, "PBEsol": -19.1, "RPBE": -17.2, "spread": 1.9}}, "limiting saddle, in r²SCAN": {"moving atoms": [{"element": "Al", "off the straight line": 0.28, "neighbours": {"Al": "1 at 2.54, 2 at 2.68, 1 at 2.91, 1 at 3.10", "Sc": "1 at 2.85"}}, {"element": "Al", "off the straight line": 0.28, "neighbours": {"Al": "1 at 2.54, 2 at 2.68, 1 at 2.91, 1 at 3.10", "Sc": "1 at 2.85"}}], "structure": {"elements, in order": "Al30Sc6Al35Sc12", "positions": [[2.0433, 1.4448, 6.5], [2.0433, 4.3345, 6.5], [0.0, 2.8897, 7.9448], [2.0433, 4.3345, 9.3897], [2.0433, 1.4448, 9.3897], [2.0433, 7.2242, 6.5], [2.0433, 10.1139, 6.5], [0.0, 8.6691, 7.9448], [2.0433, 10.1139, 9.3897], [2.0433, 7.2242, 9.3897], [6.13, 1.4448, 6.5], [6.13, 4.3345, 6.5], [4.0866, 2.8897, 7.9448], [6.13, 4.3345, 9.3897], [6.13, 1.4448, 9.3897], [6.13, 7.2242, 6.5], [6.13, 10.1139, 6.5], [4.0866, 8.6691, 7.9448], [6.13, 10.1139, 9.3897], [6.13, 7.2242, 9.3897], [10.2166, 1.4448, 6.5], [10.2166, 4.3345, 6.5], [8.1733, 2.8897, 7.9448], [10.2166, 4.3345, 9.3897], [10.2166, 1.4448, 9.3897], [10.2166, 7.2242, 6.5], [10.2166, 10.1139, 6.5], [8.1733, 8.6691, 7.9448], [10.2166, 10.1139, 9.3897], [10.2166, 7.2242, 9.3897], [0.0, 0.0, 7.9448], [0.0, 5.7794, 7.9448], [4.0866, 0.0, 7.9448], [4.0866, 5.7794, 7.9448], [8.1733, 0.0, 7.9448], [8.1733, 5.7794, 7.9448], [0.0, 0.0258, 10.8913], [2.1005, 1.4875, 12.3914], [2.0504, 4.3724, 12.2358], [1.3413, 3.4634, 14.6537], [2.3285, 1.1933, 15.2326], [0.0, 5.7854, 10.8493], [2.0355, 7.2692, 12.365], [2.0199, 10.1223, 12.3284], [0.0, 8.7614, 13.9341], [2.0711, 10.0612, 15.1034], [1.9626, 7.342, 15.2006], [4.0797, -0.0042, 10.8236], [6.13, 1.4833, 12.3327], [6.13, 4.3146, 12.3702], [4.0999, 2.8114, 13.9759], [6.13, 4.234, 15.1427], [6.1299, 1.421, 15.1448], [4.095, 5.7756, 10.8833], [6.13, 7.1782, 12.3682], [6.13, 10.0134, 12.296], [4.0762, 8.6059, 13.9832], [6.13, 9.9631, 15.1066], [6.13, 7.1539, 15.1438], [8.1802, -0.0042, 10.8236], [10.1594, 1.4875, 12.3914], [10.2095, 4.3725, 12.2358], [8.16, 2.8114, 13.976], [10.9187, 3.4633, 14.6536], [9.9315, 1.1932, 15.2326], [8.1649, 5.7756, 10.8833], [10.2244, 7.2692, 12.365], [10.24, 10.1224, 12.3284], [8.1837, 8.6059, 13.9832], [10.1888, 10.0612, 15.1034], [10.2974, 7.342, 15.2006], [0.0, 2.8899, 10.9427], [0.0, 0.1506, 13.7823], [0.0, 8.678, 10.8691], [0.0, 5.8073, 13.7543], [4.1019, 2.8831, 10.878], [4.1791, -0.0884, 13.6357], [4.0781, 8.6619, 10.8867], [3.9606, 5.7098, 13.8086], [8.1581, 2.8831, 10.878], [8.0808, -0.0884, 13.6357], [8.1819, 8.6619, 10.8867], [8.2994, 5.7098, 13.8086]]}}}, "across [001]": {"the hops in one period of r²SCAN's route, each in some orientation and sense": [3, 1], "limiting hop": {"r²SCAN": 3, "PBEsol": 3, "RPBE": 3}, "migration barrier, eV": {"r²SCAN": 1.27, "PBEsol": 1.06, "RPBE": 1.08, "spread": "0.21 eV, or 19% of their mean size"}, "activation energy, with its formation, eV": {"r²SCAN": 1.68, "PBEsol": 1.48, "RPBE": 1.39, "spread": "0.29 eV, or 19% of their mean size"}, "rates": {"r²SCAN unstable mode, i THz": 4.3, "r²SCAN Vineyard prefactor from form 1, in the fixed cell, THz": 10.0, "log10 of the passages over one such saddle each way, per second, over the number of defects in the lowest form": {"100 °C": {"r²SCAN": -4.1, "PBEsol": -1.3, "RPBE": -1.6, "spread": 2.8}, "300 °C": {"r²SCAN": 1.8, "PBEsol": 3.7, "RPBE": 3.5, "spread": 1.9}, "400 °C": {"r²SCAN": 3.5, "PBEsol": 5.1, "RPBE": 4.9, "spread": 1.6}}}, "log10 of the defect's own diffusion coefficient at 300 °C, in cm²/s": {"r²SCAN": -12.9, "PBEsol": -11.1, "RPBE": -11.3}, "log10 of δD, in cm³/s": {"100 °C": {"r²SCAN": -32.3, "PBEsol": -29.6, "RPBE": -28.4, "spread": 3.9}, "300 °C": {"r²SCAN": -24.4, "PBEsol": -22.6, "RPBE": -21.8, "spread": 2.6}, "400 °C": {"r²SCAN": -22.2, "PBEsol": -20.7, "RPBE": -20.0, "spread": 2.2}}, "limiting saddle, in r²SCAN": {"moving atoms": [{"element": "Al", "off the straight line": 0.12, "neighbours": {"Sc": "2 at 2.75", "Al": "2 at 3.23"}, "Bader charge": -0.13}], "structure": {"elements, in order": "Al30Sc6Al35Sc12", "positions": [[2.0433, 1.4448, 6.5], [2.0433, 4.3345, 6.5], [0.0, 2.8897, 7.9448], [2.0433, 4.3345, 9.3897], [2.0433, 1.4448, 9.3897], [2.0433, 7.2242, 6.5], [2.0433, 10.1139, 6.5], [0.0, 8.6691, 7.9448], [2.0433, 10.1139, 9.3897], [2.0433, 7.2242, 9.3897], [6.13, 1.4448, 6.5], [6.13, 4.3345, 6.5], [4.0866, 2.8897, 7.9448], [6.13, 4.3345, 9.3897], [6.13, 1.4448, 9.3897], [6.13, 7.2242, 6.5], [6.13, 10.1139, 6.5], [4.0866, 8.6691, 7.9448], [6.13, 10.1139, 9.3897], [6.13, 7.2242, 9.3897], [10.2166, 1.4448, 6.5], [10.2166, 4.3345, 6.5], [8.1733, 2.8897, 7.9448], [10.2166, 4.3345, 9.3897], [10.2166, 1.4448, 9.3897], [10.2166, 7.2242, 6.5], [10.2166, 10.1139, 6.5], [8.1733, 8.6691, 7.9448], [10.2166, 10.1139, 9.3897], [10.2166, 7.2242, 9.3897], [0.0, 0.0, 7.9448], [0.0, 5.7794, 7.9448], [4.0866, 0.0, 7.9448], [4.0866, 5.7794, 7.9448], [8.1733, 0.0, 7.9448], [8.1733, 5.7794, 7.9448], [0.0, 0.0, 10.8462], [2.0433, 1.4475, 12.3098], [2.0433, 4.3283, 12.4505], [0.0723, 2.9169, 14.0599], [2.0433, 1.3806, 15.0766], [0.0068, 5.7793, 10.8345], [2.0433, 7.2303, 12.4505], [2.0433, 10.1111, 12.3097], [0.0724, 8.6417, 14.0598], [2.0434, 10.178, 15.0765], [2.0433, 5.7793, 15.3314], [4.0867, 0.0, 10.8462], [6.1232, 1.4823, 12.3462], [6.1664, 4.2951, 12.3107], [4.0143, 2.9169, 14.06], [6.1036, 4.2645, 15.1269], [6.142, 1.4911, 15.1248], [4.0798, 5.7794, 10.8345], [6.1664, 7.2636, 12.3107], [6.1232, 10.0763, 12.3462], [4.0144, 8.6417, 14.0598], [6.142, 10.0675, 15.1249], [6.1036, 7.2941, 15.127], [8.1733, 0.0, 10.8443], [10.2234, 1.4823, 12.3462], [10.1802, 4.295, 12.3107], [8.1733, 2.8822, 13.9844], [10.243, 4.2645, 15.1269], [10.2045, 1.491, 15.1248], [8.1733, 5.7793, 10.8488], [10.1802, 7.2636, 12.3107], [10.2233, 10.0763, 12.3462], [8.1733, 8.6763, 13.9843], [10.2045, 10.0674, 15.1249], [10.2431, 7.2941, 15.127], [0.0154, 2.904, 10.9158], [-0.0169, -0.0001, 13.7011], [0.0154, 8.6547, 10.9158], [-0.1228, 5.7793, 13.6364], [4.0713, 2.904, 10.9158], [4.1036, -0.0001, 13.7011], [4.0713, 8.6547, 10.9158], [4.2094, 5.7793, 13.6365], [8.1733, 2.8736, 10.871], [8.1733, -0.0001, 13.691], [8.1733, 8.6851, 10.871], [8.1733, 5.7793, 13.734]]}}}}, "for reference, copper's vacancy on (111), calculated alike": {"migration barrier, eV": {"r²SCAN": 0.74, "PBEsol": 0.75, "RPBE": 0.63}, "activation energy, with its formation, eV": {"r²SCAN": 1.61, "PBEsol": 1.68, "RPBE": 1.35}}, "run_times": ["r²SCAN relaxation of the crystal, and its stresses in each functional, in the DFT code (4 atoms): 18 s on 16 vCPUs (AMD EPYC).", "r²SCAN relaxation of the clean face in the DFT code (14 atoms): 8 s on 16 vCPUs (AMD EPYC).", "r²SCAN relaxation (84 atoms): 17 s on 16 vCPUs (AMD EPYC).", "r²SCAN single point, with a search for lower electronic states, in the DFT code (84 atoms): 181 s on 16 vCPUs (AMD EPYC).", "PBEsol single point, with a search for lower electronic states, in the DFT code (84 atoms): 124 s on 16 vCPUs (AMD EPYC).", "RPBE single point, with a search for lower electronic states, in the DFT code (84 atoms): 103 s on 16 vCPUs (AMD EPYC).", "r²SCAN vibrations in the DFT code, 4 runs (83 to 84 atoms): 19 to 106 s each on one H200.", "search for forms and paths on a learned potential (83 atoms): 469 s on 16 vCPUs (AMD EPYC).", "r²SCAN single points on proposed structures in the DFT code, 2 runs (83 atoms): 59 to 101 s each on 16 vCPUs (AMD EPYC).", "r²SCAN relaxation (83 atoms): 9 s on one H200.", "r²SCAN climbing-image elastic band in the DFT code, 3 runs (83 atoms): 17 to 25 s each on one H200.", "r²SCAN single point, with a search for lower electronic states, in the DFT code, 4 runs (83 atoms): 15 to 21 s each on one H200.", "PBEsol single point, with a search for lower electronic states, in the DFT code, 4 runs (83 atoms): 14 to 24 s each on one H200.", "RPBE single point, with a search for lower electronic states, in the DFT code, 4 runs (83 atoms): 12 to 22 s each on one H200."]}